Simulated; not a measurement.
{"formula": "Ba3UZr2O9", "space_group": "P-3m1", "property": "refractive index and optical absorption", "method": {"name": "r²SCAN+U by independent particles, moved to HSE06's gap, without excitons, local fields, phonons or spin–orbit coupling", "program": "dft", "known_error": "We have no test on magnets, and in our tests on 54 other crystals with direct gaps over 1.2 eV, it missed the refractive index measured below the gap by 3% on average."}, "notes": ["In a magnet one shift for all transitions is crude, and those within an ion's own shell, which colour many such crystals, are missing. With uranium, spin–orbit coupling could lower the edge by anything from almost nothing to about 1.2 eV, and no value from this spectrum is corrected for that. If p, d or f levels of uranium form a band edge, spin–orbit coupling mixes them, which can brighten a weak or forbidden transition, though not one that parity forbids, and can shrink the spread between polarisations. r²SCAN+U misplaces the f levels of uranium, so the transitions from or to them are unreliable.", "Spin–orbit coupling, which is left out, splits a partly filled f shell, and may change the gap and this spectrum markedly.", "The onsets share the error of HSE06's gap. We have no test on such magnets, and in our tests on four magnetic dioxides of actinides HSE06 missed the measured gap by 0.3 eV on average.", "The remaining notes are on the crystal's structure and ground state.", "The ground state's moments on uranium are the spins alone, without the orbital moments that spin–orbit coupling brings. The real moments on uranium, and their order, may be quite different, or they may vanish.", "In our tests on UO₂, CeO₂ and CeF₃, the gap in r²SCAN+U was about 1 to 3 eV too narrow (against the measured gaps in Chen and Kaltsoyannis, J. Phys. Chem. C 126, 11426, 2022; Lukens et al., Chemical Science, 2023; and Itoh et al., Journal of Luminescence, 2009).", "With spin–orbit coupling a gap in r²SCAN+U is usually too narrow, so it needn't be nearer the real one than the gap without.", "r²SCAN+U can choose the wrong magnetic order, or give one to a crystal that really has none."], "caution": "The crystal's structure or ground state is in some doubt; see the notes after the results.", "structure": {"cell": {"a": 6.05, "c": 7.478}, "sites": [["Ba", "1a", 0, 0, 0], ["Ba", "2d", "1/3", "2/3", 0.3236], ["U", "1b", 0, 0, 0.5], ["Zr", "2d", "1/3", "2/3", 0.8395], ["O", "3e", 0.5, 0, 0], ["O", "6i", 0.1712, 0.8288, 0.6776]], "relaxed_in": "r²SCAN+U (U = 1 eV on uranium)", "starting_structure": "a calculated one from the Alexandria database"}, "values": {"refractive_index_at_long_wavelengths": 2.08, "electronic_permittivity": 4.33, "refractive_index_at_589_nm": 2.14, "refractive_index_at_589_nm_by_polarisation": {"across c": 2.13, "along c": 2.16}, "birefringence_at_long_wavelengths": 0.013, "birefringence_at_589_nm": 0.037, "abbe_number": null, "onset_of_direct_absorption_at_1_per_μm_eV": 1.83, "onset_above_band_gap_eV": 0.05, "onset_of_direct_absorption_at_10_per_μm_eV": 5.77, "direct_absorption_at_589_nm_per_μm": 1.9, "efficiency_of_an_ideal_solar_cell_0.5_μm_thick_by_direct_absorption_percent": 22.8}, "ground_state": {"method": "r²SCAN+U", "program": "dft", "energy_above_hull_meV_per_atom": 20, "magnetic_order": "ferromagnetic", "kind_of_order_is_decided_in_this_method": false}, "notes_on_the_results": {"notes": ["Every transition is moved up by 0.73 eV, which makes the least direct gap 1.78 eV, as in HSE06. That is also its band gap.", "The transition across r²SCAN+U's least direct gap, at Γ, is weak: its Kane energy 2|p|²/m is 0.46 eV, as a mean over polarisations (0.69 across c and 0.00 along c). That is summed over the 2 transitions within about 0.03 eV of the lowest. No transition at that point up to 3.0 eV higher has a mean Kane energy of 1 eV.", "Some polarisation reaches 1 per μm at 1.81 eV, and at 2.30 eV all of them do, a spread of 0.49 eV. By axis, it is first reached at 1.81 eV across c and 2.30 eV along c.", "Up to 9 eV, the mean ε₂, smoothed by 0.1 eV, has peaks of 0.41 at 2.4 eV, 0.34 at 3.9 eV and 5.8 at 7.8 eV.", "Light of 589 nm lies above the direct gap, so the index there is the real part of a complex one, which we haven't tested and which can change fast with the wavelength. The mean index doesn't rise from 656 nm to 486, where it is 2.19 and 2.12, so it has no Abbe number.", "Sunlight (AM1.5G) offers 20.1 mA/cm² above the band gap of 1.78 eV, of which a film 500 nm thick on a mirror, with no reflection at its front, absorbs 16.7. With only the radiative loss of a perfect absorber with that gap, a film's efficiency would be 22.8%.", "The remaining notes are on the crystal's structure and ground state.", "The magnetic order is undecided, since the lowest states are too close to rank with confidence.", "The gap depends on the order: in r²SCAN+U and on the same k-points, another state, with opposed spins and no net moment, has a gap that is 0.06 eV wider."]}, "run_times": {"this_property": ["HSE06 single point with band energies, 2 runs (15 atoms, 36 k-points, bands at 3 k-points, spin-polarised): 3.3 to 3.4 min each on 16 vCPUs (Intel Xeon).", "PBEsol+U single point, 2 runs (15 atoms, 18 k-points, spin-polarised): 18 to 22 s each on 4 vCPUs (Intel Xeon).", "PBEsol+U search for the lowest filling of the orbitals (15 atoms, 18 k-points, spin-polarised, light settings): 72 s on 4 vCPUs (Intel Xeon).", "r²SCAN+U single point with independent-particle optics, 2 runs (15 atoms, 144 k-points, spin-polarised): 2.9 min (1 k-point for the optics, 58 empty bands) and 54 min (87 empty bands, k·p interpolation between the k-points) on 4 vCPUs (Intel Xeon).", "Together these used 5.7 vCPU-hours."]}}